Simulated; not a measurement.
{"formula": "Sc4GeSeS2", "space_group": "P2/m", "property": "optical response and colour of a metal", "method": {"name": "r²SCAN", "program": "dft", "known_error": "In our tests on 21 metals, its reflectance near 633 nm missed the measured one by 4 percentage points in the median, but by 19 to 28 in copper, TiN and AuAl₂, and in an earlier test by 38 in VN."}, "notes": ["The spectrum is that of independent particles, without local fields or spin–orbit coupling. The free electrons' damping isn't calculated, but taken as 0.1 eV. The transitions between bands are smeared by 0.1 eV, and their lifetimes, which would smooth peaks and dips, are left out.", "A reflectance is a flat surface's at normal incidence, and the colour is that of its mirror reflection in daylight. They and ε are means over polarisations. The film is free-standing and has that mean ε, and the sunlight is AM1.5G. The sphere is far smaller than the wavelength, and a value for a range is a mean over photon energy. The dip is the lowest clear local minimum from 390 to 750 nm, and its place is only rough.", "The lowest plasmon is taken as the first energy at which ε₁ rises through zero with an ε₂ under 2, or under 5 if that zero is sharp. The strongest peak of energy loss can lie far higher. Over 8 eV ε₁ often grazes zero, so the plasmon can be many eV wide, and another zero could have counted. Its energy hasn't been tested against measurement."], "structure": {"cell": {"a": 6.548, "b": 3.775, "c": 6.592, "beta": 109.29}, "sites": [["Sc", "2m", 0.2615, 0, 0.7663], ["Sc", "2n", 0.252, 0.5, 0.2435], ["Ge", "1a", 0, 0, 0], ["Se", "1f", 0, 0.5, 0.5], ["S", "1e", 0.5, 0.5, 0], ["S", "1g", 0.5, 0, 0.5]], "relaxed_in": "r²SCAN", "starting_structure": "a calculated one from the Alexandria database"}, "values": {"unscreened_plasma_energy_of_free_electrons_eV": 4.13, "least_unscreened_plasma_energy_over_polarisations_eV": 3.67, "polarisation_of_plasmon_and_onset": "in the direction in which the crystal conducts best", "lowest_plasmon_eV": 18.36, "interband_onset_eV": null, "reflectance_percent": {"450 nm": 33, "550 nm": 38, "633 nm": 35, "650 nm": 34}, "permittivity_at_633_nm": {"ε1": 4.5, "ε2": 9.2}, "dip_in_reflectance": {"wavelength_nm": 720, "reflectance_percent": 32}, "interband_ε2": {"0.5 eV": 11, "0.75 eV": 15, "1 eV": 7.7, "1.25 eV": 7.3, "1.5 eV": 6.9, "2 eV": 9.2, "3 eV": 7.2, "5 eV": 7.2}, "colour_CIELAB": {"L*": 67, "a*": -4, "b*": 5, "C*": 6}, "sunlight_absorbed_by_an_opaque_piece_percent": 55, "daylight_through_a_10_nm_film_percent": 42, "width_of_hyperbolic_range_eV": 0.0, "absorption_of_a_small_sphere_in_water_um2_per_um3": {"400 to 700 nm": 20, "700 to 1350 nm": 14}, "mean_interband_ε2_from_800_to_2500_nm": 9.4}, "ground_state": {"method": "r²SCAN", "program": "dft", "energy_above_hull_meV_per_atom": 19, "magnetic_order": "none"}, "notes_on_the_results": {"notes": ["The free electrons' plasma energy is 4.13 eV (4.5 at 14° from a, 4.2 along b and 3.7 at 34° from c). The plasmon is given for light polarised in the direction in which the crystal conducts best. That polarisation's ε₁ first rises through zero at 1.42 eV, but with an ε₂ of 5.2 that is too damped to count as a plasmon. The lowest zero that is sharp, or has little loss, is the plasmon at 18.36 eV.", "Up to 8 eV, the mean ε₂ of the transitions between bands has local peaks of 10 at 2.2 eV and 7.4 at 5.1 eV. For light polarised in the direction in which the crystal conducts best, the ε₂ of the transitions between bands is already over 1 at 0.3 eV, the lowest energy that is looked at, so no onset is given. A clear window, in which it stays under 1 just above the plasmon, is looked for only where the plasmon lies under 5 eV.", "At 633 nm, depending on the polarisation, the reflectance runs from 32 to 38%, a contrast of 5 points by the unrounded values.", "Between 0.5 and 5 eV, a small sphere of it in water absorbs with its most prominent peak at 1.32 eV, where its cross-section for each volume is 19 μm² per μm³ and ε is −2.1 + 5.2i for the polarisation that absorbs most. By 5 eV that cross-section has risen further, to 36. The sphere's plasmon needs ε₁ near −3.5 and a small ε₂.", "From 6.57 eV to 6.82 eV, ε₁ is negative for one polarisation and positive for another, and that is the widest of several such stretches. But to count as hyperbolic it has to be larger in size than ε₂ in both, and no such range is 0.05 eV wide. Within that stretch it comes nearest at 6.72 eV, where ε is −0.23 + 5.7i at 18° from a and 0.29 + 6.2i at 37° from c."]}, "run_times": {"this_property": ["r²SCAN single point with independent-particle optics (8 atoms, 384 k-points, 192-point k-mesh for the optics, 109 bands, k·p interpolation between the k-points): 1.7 min on 4 vCPUs (AMD EPYC)."]}}